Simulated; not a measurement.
{"formula": "NbPd4Al5", "space_group": "P4/mmm", "property": "relaxed structure and formation energy", "method": {"name": "r²SCAN", "program": "dft", "known_error": "On alloys and other crystals with few anions or none in our tests, it missed measured formation enthalpies by 0.05 eV per atom and volumes by 1.5% on average. Its competing phases and elements may have used any of our builds. Put on one zero, their energies agreed within 0.13 meV per atom in nine of ten, but about one magnetic run in fifty ended in another state."}, "notes": ["A learned potential took the relaxation's first steps, and DFT finished it. No distortion of lower symmetry was looked for, except any that an order of spins or orbitals brings, so the crystal may be unstable against one.", "The hull is built from a list of measured and predicted phases of these elements, in the same method. Most of those were relaxed by a learned potential and then loosely by DFT, which in a few left the potential's cell as it was.", "In our tests the cohesive energies of 22 transition metals missed by 0.4 eV per atom on average, and a compound carries its elements' errors in proportion.", "The states at the Fermi level are averaged over about 0.1 eV.", "A label such as Pd1 counts that element's sites, in the structure's order.", "The formation energy is relative to bcc Nb, fcc Pd (ferromagnetic in r²SCAN, unlike the real metal; the moments lower that metal by about 10 meV per Pd atom) and fcc Al.", "Our list of phases has no other structure of this formula, so none was compared."], "values": {"formation_energy_eV_per_atom": -0.786, "energy_above_hull_meV_per_atom": 55, "cohesive_energy_eV_per_atom": 4.86, "band_gap_eV": 0.0, "states_at_fermi_level_per_eV_per_atom": 0.33, "unenhanced_sommerfeld_coefficient_mJ_per_K2_per_mol_of_atoms": 0.77, "density_g_per_cm3": 7.39, "volume_Å3_per_atom": 14.69, "magnetic_order": "none", "dimensions_of_bonding": 3, "is_polar": false, "nearest_neighbours_Å": {"Pd–Al": 2.62, "Nb–Al": 2.87}, "neighbours": {"Nb": "8 Al at 2.87 Å and 4 Nb at 3.00 Å [cuboctahedron]", "Pd1": "8 Al (4 at 2.62 and 4 at 2.64 Å) and 4 Pd at 3.00 Å", "Pd2": "8 Al (4 at 2.63 and 4 at 2.64 Å) and 4 Pd at 3.00 Å", "Al1": "8 Pd at 2.63 Å and 4 Al at 3.00 Å", "Al2": "4 Pd at 2.62 Å, 4 Nb at 2.87 Å and 4 Al at 3.00 Å", "Al3": "8 Pd at 2.64 Å and 4 Al at 3.00 Å"}, "shortest_distances_of_other_pairs_Å": {"Nb–Pd": 3.46}, "lowest_mixture_of_other_formulas": [{"formula": "PdAl", "space_group": "P2_13", "share_of_atoms": 0.7, "formation_energy_eV_per_atom": -0.926, "structure_is_from": "the Materials Project"}, {"formula": "Nb2PdAl3", "space_group": "P6_3/mmc", "share_of_atoms": 0.3, "formation_energy_eV_per_atom": -0.64, "structure_is_from": "OQMD"}], "energy_above_that_mixture_meV_per_atom": 55}, "structure": {"cell": {"a": 2.998, "c": 16.336}, "sites": [["Nb", "1a", 0, 0, 0], ["Pd", "2g", 0, 0, 0.2119], ["Pd", "2g", 0, 0, 0.4043], ["Al", "1d", 0.5, 0.5, 0.5], ["Al", "2h", 0.5, 0.5, 0.1181], ["Al", "2h", 0.5, 0.5, 0.3081]], "relaxed_in": "r²SCAN", "before_relaxation": {"source": "a calculated one from the Alexandria database", "space_group": "P4/mmm", "cell": {"a": 3.047, "c": 16.17}, "sites": [["Nb", "1a", 0, 0, 0], ["Pd", "2g", 0, 0, 0.2114], ["Pd", "2g", 0, 0, 0.4037], ["Al", "1d", 0.5, 0.5, 0.5], ["Al", "2h", 0.5, 0.5, 0.1182], ["Al", "2h", 0.5, 0.5, 0.3086]]}}, "notes_on_the_results": {"notes": ["No lower state came from starting with parallel or opposed spins."]}, "run_times": {"relaxation_and_ground_state": ["The learned potential PET-MAD, first guess at the structure, which DFT may not use (10 atoms): 20 s on 4 vCPUs (AMD EPYC).", "r²SCAN single point, 6 runs (10 atoms): from 9 s (288 k-points, light settings) to 20 s (64 k-points, spin-polarised) on 4 vCPUs, summing to 93 s.", "r²SCAN single point, 4 runs (20 atoms, 144 k-points, spin-polarised, light settings): 8 to 13 s each on 16 vCPUs (AMD EPYC), summing to 42 s.", "r²SCAN relaxation (10 atoms, 288 k-points, 5 steps): 8 s on 16 vCPUs (AMD EPYC).", "r²SCAN single point with band energies (10 atoms, 324 k-points, bands at 169 k-points): 9 s on 16 vCPUs (AMD EPYC).", "Together these used 23 vCPU-minutes."]}}